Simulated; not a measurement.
{"formula": "Ca2Zn3Ga2", "space_group": "C2/m", "property": "optical response and colour of a metal", "method": {"name": "r²SCAN", "program": "dft", "known_error": "In our tests on 21 metals, its reflectance near 633 nm missed the measured one by 4 percentage points in the median, but by 19 to 28 in copper, TiN and AuAl₂, and in an earlier test by 38 in VN."}, "notes": ["The spectrum is that of independent particles, without local fields or spin–orbit coupling. The free electrons' damping isn't calculated, but taken as 0.1 eV. The transitions between bands are smeared by 0.1 eV, and their lifetimes, which would smooth peaks and dips, are left out.", "A reflectance is a flat surface's at normal incidence, and the colour is that of its mirror reflection in daylight. They and ε are means over polarisations. The film is free-standing and has that mean ε, and the sunlight is AM1.5G. The sphere is far smaller than the wavelength, and a value for a range is a mean over photon energy.", "The lowest plasmon is taken as the first energy at which ε₁ rises through zero with an ε₂ under 2, or under 5 if that zero is sharp. The strongest peak of energy loss can lie far higher. Over 8 eV ε₁ often grazes zero, so the plasmon can be many eV wide, and another zero could have counted. Its energy hasn't been tested against measurement."], "values": {"unscreened_plasma_energy_of_free_electrons_eV": 5.22, "least_unscreened_plasma_energy_over_polarisations_eV": 3.84, "polarisation_of_plasmon_and_onset": "in the direction in which the crystal conducts best", "lowest_plasmon_eV": 12.5, "interband_onset_eV": null, "reflectance_percent": {"450 nm": 60, "550 nm": 64, "633 nm": 65, "650 nm": 65}, "permittivity_at_633_nm": {"ε1": -11, "ε2": 20}, "interband_ε2": {"0.5 eV": 59, "0.75 eV": 39, "1 eV": 35, "1.25 eV": 29, "1.5 eV": 27, "2 eV": 19, "3 eV": 9.6, "5 eV": 5.4}, "plasmonic_quality_−ε1/ε2_at_633_nm": 0.56, "colour_CIELAB": {"L*": 84, "a*": -1, "b*": 4, "C*": 4}, "sunlight_absorbed_by_an_opaque_piece_percent": 33, "daylight_through_a_10_nm_film_percent": 25, "width_of_hyperbolic_range_eV": 0.0, "absorption_of_a_small_sphere_in_water_um2_per_um3": {"400 to 700 nm": 17, "700 to 1350 nm": 4.7}, "mean_interband_ε2_from_800_to_2500_nm": 36}, "structure": {"cell": {"a": 10.757, "b": 4.312, "c": 6.668, "beta": 115.46}, "sites": [["Ca", "4i", 0.3484, 0, 0.2339], ["Zn", "2a", 0, 0, 0], ["Zn", "4i", 0.0926, 0, 0.421], ["Ga", "4i", 0.3559, 0, 0.7545]], "relaxed_in": "r²SCAN", "starting_structure": "a calculated one from the Alexandria database"}, "ground_state": {"method": "r²SCAN", "program": "dft", "energy_above_hull_meV_per_atom": 70, "magnetic_order": "none"}, "notes_on_the_results": {"notes": ["The free electrons' plasma energy is 5.22 eV (6.1 at 56° from a, 5.5 along b and 3.8 at 30° from c). The plasmon is given for light polarised in the direction in which the crystal conducts best. With the transitions between bands, the lowest plasmon lies at 12.50 eV, where that polarisation's ε₁ rises through zero and ε₂, with the free electrons' part, is 0.43.", "For light polarised in the direction in which the crystal conducts best, the ε₂ of the transitions between bands is already over 1 at 0.3 eV, the lowest energy that is looked at, so no onset is given. A clear window, in which it stays under 1 just above the plasmon, is looked for only where the plasmon lies under 5 eV.", "At 633 nm, by axis, ε is −21 + 19i at 50° from c, −11 + 25i along b and −1.6 + 16i at 25° from a. Depending on the polarisation, the reflectance runs from 52 to 77%, a contrast of 25 points.", "The absorption of a small sphere of it in water has no strong, clear peak between 0.5 and 5 eV, but rises to 99 μm² per μm³ by 5 eV. The sphere's plasmon needs ε₁ near −3.5 and a small ε₂.", "From 2.73 eV to 3.62 eV, ε₁ is negative for one polarisation and positive for another. But to count as hyperbolic it has to be larger in size than ε₂ in both, and no such range is 0.05 eV wide. Within that stretch it comes nearest at 2.92 eV, where ε is −8.7 + 6.5i at 51° from c and 1.3 + 11i at 25° from a."]}, "run_times": {"this_property": ["r²SCAN single point with independent-particle optics (7 atoms, 480 k-points, 240-point k-mesh for the optics, 93 bands, k·p interpolation between the k-points): 1.9 min on 4 vCPUs (AMD EPYC)."]}}